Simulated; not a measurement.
{"material": "amorphous In₄₁Zn₄₀Hf₁₉ oxide", "nominal_atomic_percent": {"Hf": 7.93, "In": 17.12, "O": 58.25, "Zn": 16.7}, "how_its_cells_were_made": "The learned potential PET-MAD-S 1.6 cooled 6 melts of about 101 atoms (starting temperature 3000 to 4400 K) at 67 to 240 K/ps, with its pressure corrected to DFT's, to 45% of their starting temperature, and then to 300 K in a few ps. VASP, in r²SCAN+rVV10 without spin, then relaxed each glass's atoms and volume at 0 K. Springs kept the hot anions from pairing. So fast a quench leaves more disorder than a real glass has, and the composition may really crystallise or unmix.", "cell": "Number 5 of 6. One cell's values scatter about the glass's.", "atoms_in_the_cell": {"Hf": 8, "In": 18, "O": 60, "Zn": 17}, "structure": {"method": "A learned potential's quench, last relaxed in r²SCAN+rVV10 by our DFT code.", "cubic_cell_side_angstrom": 10.946, "positions_angstrom": {"Hf": [[4.58, 7.14, 3.17], [10.84, 8.39, 7.79], [2.23, 0.43, 10.12], [6.91, 10.75, 1.03], [2.05, 4.05, 10.69], [7.86, 10.61, 8.93], [6.88, 4.89, 2.69], [2.31, 7.72, 10.9]], "In": [[2.85, 4.58, 3.79], [4.98, 5.22, 10.17], [10.08, 8.84, 0.04], [4.61, 2.75, 1.46], [5.76, 4.35, 7.23], [8.45, 5.31, 5.64], [1.03, 8.04, 3.23], [5.16, 8.62, 9.01], [10.47, 5.67, 10.16], [7.87, 7.12, 8.52], [3.48, 10.1, 1.95], [10.36, 2.76, 4.95], [1.5, 2.19, 2.54], [10.05, 0.18, 2.25], [4.78, 0.55, 7.12], [2.53, 2.52, 6.19], [0.83, 5.9, 5.54], [10.07, 1.8, 10.43]], "O": [[1.54, 7.48, 6.92], [0.69, 3.92, 3.67], [0.54, 7.61, 9.64], [2.7, 0.31, 6.19], [8.76, 3.75, 3.78], [8.38, 4.69, 1.27], [0.66, 7.93, 1.21], [0.57, 2.23, 6.82], [10.25, 9.44, 3.45], [4.89, 5.23, 3.68], [6.19, 6.99, 9.92], [9.35, 1.11, 8.34], [5.37, 0.3, 5.04], [1.2, 4.88, 8.91], [3.23, 7.86, 9.04], [1.28, 10.26, 8.65], [2.77, 3.75, 1.76], [10.43, 2.19, 1.57], [7.02, 8.94, 7.82], [6.43, 3.76, 9.23], [6.09, 2.89, 3.18], [4.6, 2.64, 6.55], [4.44, 9.39, 7.14], [3.43, 7.94, 1.73], [5.5, 9.99, 2.3], [6.61, 1.01, 8.05], [0.45, 4.76, 0.79], [2.5, 6.65, 3.92], [2.4, 4.64, 5.99], [9.55, 3.78, 9.54], [7.76, 6.29, 3.97], [0.34, 1.06, 3.91], [6.19, 6.82, 2.03], [8.32, 0.64, 10.7], [5.13, 8.32, 4.65], [1.18, 2.21, 10.03], [2.8, 1.03, 1.29], [2.4, 9.67, 3.76], [7.84, 9.1, 4.92], [6.9, 6.27, 6.83], [2.97, 9.67, 10.89], [9.6, 6.97, 7.32], [4.34, 5.42, 8.17], [9.43, 9.32, 8.99], [7.97, 0.44, 2.72], [8.29, 9.06, 1.16], [5.76, 1.36, 0.5], [10.55, 6.9, 4.28], [6.36, 9.88, 10.19], [10.27, 4.52, 6.25], [0.06, 10.76, 0.33], [3.83, 0.81, 9.02], [8.83, 1.28, 5.36], [10.82, 9.9, 6.33], [3.03, 5.86, 10.83], [3.86, 3.25, 10.32], [5.78, 4.43, 0.98], [8.86, 6.92, 10.37], [7.38, 3.58, 6.26], [3.11, 2.45, 4.11]], "Zn": [[10.08, 4.15, 2.19], [2.6, 6.07, 7.95], [6.53, 10.11, 3.96], [2.61, 9.19, 7.66], [6.52, 8.08, 6.02], [7.77, 2.05, 3.79], [0.1, 0.51, 7.58], [3.91, 9.79, 5.11], [7.29, 7.45, 0.62], [8.9, 7.87, 3.78], [5.36, 2.04, 9.63], [8.06, 2.01, 7.07], [10.83, 3.7, 7.97], [1.23, 10.69, 5.01], [5.02, 2.17, 4.6], [7.76, 4.04, 10.55], [9.31, 10.34, 5.13]]}}, "density": {"method": "The volume that VASP's r²SCAN+rVV10 gave after the learned potential's quench.", "known_error": "It was 4% from the measured density (root mean square) in 45 oxide glasses and dense films.", "g_per_cm3": 7.05}, "thermal_conductivity": {"method": "Calculated by the harmonic theory of Allen and Feldman, in r²SCAN+rVV10 without spin, by our plane-wave PAW DFT code. That relaxed the cell's atoms again at its volume, to 0.003 eV/Å, and found its force constants by perturbation theory, at 500 eV and Γ. They were interpolated to 4×4×4 wavevectors, with the long-ranged forces of the Born charges. A mode's diffusivity sums its couplings to the others by the heat flux, and we gave that sum's delta function a Gaussian's standard deviation of 0.92 meV, which is four spacings of the lower half of the modes. The modes have Bose–Einstein statistics, and the structure is frozen at every temperature. Anharmonicity, the long free paths of sound waves, any electrons' heat and a film's interfaces are left out.", "known_error": "It usually reads low, and it failed its check on films. For about 55 bulk oxide glasses at room temperature, it gave a median 0.8 of the measured value, and 0.65 to 1.1 for eight in ten. About a quarter of those were measured as diffusivities, which we multiplied by our own heat capacities. For 19 oxide and nitride films the median was 0.8 too, but that range was 0.5 to 1.6, and it predicted the changes between one laboratory's films no better than assuming none. In–Zn and In–Ga–Zn oxides read 0.45 to 0.75, and no oxide of Hf or Zr could be checked. Other temperatures are nearly unchecked, and the cold values can be much lower still, as Si₃N₄'s was at 100 K.", "at_300_k_w_per_m_k": 0.817, "along_x_y_and_z_at_300_k_w_per_m_k": [0.88, 0.795, 0.775], "by_temperature_w_per_m_k": {"100 K": 0.457, "150 K": 0.602, "200 K": 0.702, "250 K": 0.77, "300 K": 0.817, "400 K": 0.872, "500 K": 0.902, "600 K": 0.919}}, "dielectric_response": {"method": "Perturbation theory in r²SCAN+rVV10 by our DFT code, on a shifted 2×2×2 mesh, with the ions' part from the harmonic modes at Γ. One soft mode can dominate that part in a cell.", "known_error": "These weren't themselves checked against measurements. In 356 oxide cells both constants were a median 2% above those of a method in VASP, whose static constant erred by about 25% against measured oxides. That one was 1.6 to 1.8 times too high for five of nine films with much La or Zr, and only 0.4 to 0.6 of the four highest measured constants, those of Nb₂O₅, SrTa₂O₆, LaLuO₃ and a bismuth borate.", "electronic_dielectric_constant": 4.33, "static_dielectric_constant": 17.9, "mean_born_charges_e": {"Hf": 4.93, "In": 3.23, "O": -2.25, "Zn": 2.19}}, "notes_on_the_results": {"remarks": ["2 of the 6 melts showed Bragg peaks at first, and ended amorphous only when cooled again, faster."]}, "run_times": ["r²SCAN+rVV10 relaxation, perturbation theory with a field and Allen–Feldman sums in our DFT code (103 atoms): 708 s on 16 vCPUs (AMD EPYC)."]}